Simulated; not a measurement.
{"formula": "CaMgRuH6", "space_group": "F-43m", "property": "spin–orbit splittings at the band edges", "method": {"name": "r²SCAN with spin–orbit coupling", "program": "dft", "known_error": "In our tests on 11 semiconductors with no atom heavier than tellurium, r²SCAN's split-off energies were typically 5% under the measured ones (in Carrier and Wei, arXiv:cond-mat/0403409), while its gaps are usually too narrow, and its spin splittings have had only one test against measurement (Sakano et al., arXiv:1205.3005)."}, "notes": ["The bands, and so the gap, were made self-consistent with spin–orbit coupling, with no atom moved.", "The remaining notes are on the crystal's structure and ground state.", "The gap in r²SCAN is typically 20 to 30% too narrow, by our tests."], "values": {"r²SCAN_gap_without_the_coupling_eV": 3.1, "r²SCAN_gap_with_the_coupling_eV": 3.04, "valence_top_at": "X", "conduction_bottom_at": "X", "valence_spin_splitting_meV": 0, "valence_spin_splitting_coefficient_α_eV_Å": "under 0.05", "conduction_spin_splitting_meV": 0, "conduction_spin_splitting_coefficient_α_eV_Å": "under 0.05"}, "structure": {"cell": {"a": 6.906}, "sites": [["Ca", "4a", 0, 0, 0], ["Mg", "4b", 0.5, 0.5, 0.5], ["Ru", "4c", 0.25, 0.25, 0.25], ["H", "24g", 0.0056, 0.25, 0.25]], "relaxed_in": "r²SCAN", "starting_structure": "a calculated one, made by putting other elements into a structure from the Materials Project or the Crystallography Open Database and relaxing it with the learned potential PET-OMat"}, "ground_state": {"method": "r²SCAN", "program": "dft", "energy_above_hull_meV_per_atom": 19, "magnetic_order": "none"}, "notes_on_the_results": {"notes": ["Without the coupling, the valence edge at W has three levels within 261 meV. With it, the second pair of levels there lies 211 meV lower than the first, and the third 267 meV lower. The closest fit to one threefold level has a split-off energy of 136 meV, with the reverse of the coupling's sign in p orbitals. That doesn't count as a value, since the fit misses one of the levels by 17 meV.", "Without the coupling, the conduction edge isn't a threefold level that lies clear of the other bands, so it gets no split-off energy.", "Spins at the valence edge: the band's two branches lie within 1 meV of each other. Near X they have no splitting that is linear in k, or one with a coefficient under 0.05 eV Å.", "Spins at the conduction edge: the band's two branches lie within 1 meV of each other. Near X they have no splitting that is linear in k, or one with a coefficient under 0.05 eV Å. The fit gives about 0.025, which is too small to be resolved here."]}, "run_times": {"this_property": ["r²SCAN+SOC single point with band energies (9 atoms, 5×5×5 k-mesh, with a search for the band edges over many further k-points): 8 s on 16 vCPUs (Intel Xeon)."]}}